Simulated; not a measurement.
{"formula": "Pd2SeBr2", "space_group": "I4_1/amd", "property": "refractive index and optical absorption", "method": {"name": "r²SCAN+rVV10 by independent particles, moved to HSE06's gap, without excitons, local fields, phonons or spin–orbit coupling", "program": "dft", "known_error": "In our tests on 54 crystals with direct gaps over 1.2 eV, it missed the refractive index measured below the gap by 3% on average, while Abbe numbers were about a quarter too high, and absorption near the edge was often only half the measured."}, "notes": ["The onsets share the error of HSE06's gap. In our tests on nine compounds of Pd, Pt or Ir without moments, none an oxide, fluoride or chloride, HSE06 missed the measured gap by 0.3 eV on average, either way.", "Coordinates of k are in the reciprocal axes of the conventional cell."], "caution": "Some of these results are doubtful; see the notes after them.", "structure": {"origin_choice": 2, "cell": {"a": 7.182, "c": 12.776}, "sites": [["Pd", "8c", 0, 0, 0], ["Se", "4a", 0, 0.75, 0.125], ["Br", "8e", 0, 0.25, 0.1327]], "relaxed_in": "r²SCAN+rVV10", "starting_structure": "a calculated one, made by putting other elements into a structure from the Materials Project or the Crystallography Open Database and relaxing it with the learned potential PET-OMat"}, "values": {"refractive_index_at_long_wavelengths": 2.45, "electronic_permittivity": 6.05, "refractive_index_at_589_nm": 3.32, "refractive_index_at_589_nm_by_polarisation": {"across c": 2.74, "along c": 4.48}, "birefringence_at_long_wavelengths": 0.473, "birefringence_at_589_nm": 1.747, "abbe_number": null, "onset_of_direct_absorption_at_1_per_μm_eV": 2.08, "onset_above_band_gap_eV": 0.54, "onset_of_direct_absorption_at_10_per_μm_eV": 2.19, "direct_absorption_at_589_nm_per_μm": 1.7, "efficiency_of_an_ideal_solar_cell_0.5_μm_thick_by_direct_absorption_percent": 14.8}, "ground_state": {"method": "r²SCAN+rVV10", "program": "dft", "energy_above_hull_meV_per_atom": 108, "magnetic_order": "none"}, "notes_on_the_results": {"notes": ["Every transition is moved up by 0.98 eV, which makes the least direct gap 2.02 eV, as in HSE06. The band gap in HSE06 is 1.54 eV, and without phonons nothing is absorbed between the two.", "The transition across r²SCAN+rVV10's least direct gap, at a point near k = (0.39, 0, 0), is weak: its Kane energy 2|p|²/m is 0.04 eV, as a mean over polarisations (0.00 across c and 0.13 along c). The first transition at that point whose mean Kane energy is 1 eV or more lies 2.04 eV higher.", "Some polarisation reaches 1 per μm at 2.03 eV, and at 2.26 eV all of them do, a spread of 0.22 eV. By axis, it is first reached at 2.26 eV across c and 2.03 eV along c.", "Up to 9 eV, the mean ε₂, smoothed by 0.1 eV, has peaks of 8.0 at 2.7 eV and 5.5 at 6.2 eV.", "Light of 589 nm lies above the direct gap, so the index there is the real part of a complex one, which we haven't tested and which can change fast with the wavelength. The mean index rises by 0.2677 from 656 to 486 nm, for an Abbe number of 8.7, which doesn't count, since the crystal absorbs at or near those wavelengths.", "The mean indices, the absorption, its onsets and the efficiency are from n and k averaged over the three principal polarisations, whose permittivities are the eigenvalues of the complex tensor. The electronic permittivity is the mean of those eigenvalues in the static limit, and so needn't be the mean index squared. At 589 nm the three polarisations have indices of 2.74, 2.74 and 4.48, and coefficients 4πk/λ of 0.03, 0.03 and 5.0 per μm. Where the polarisations differ much, a real film or powder can be far from their mean, depending on its grains' size and orientation.", "Sunlight (AM1.5G) offers 27.7 mA/cm² above the band gap of 1.54 eV, of which a film 500 nm thick on a mirror, with no reflection at its front, absorbs 13.2 by direct transitions. With only the radiative loss of a perfect absorber with that gap, a film's efficiency would be 14.8%. With so indirect a gap a real film also absorbs with a phonon's help, as silicon does, and could be far more efficient.", "The remaining notes are on the crystal's structure and ground state.", "In our tests on compounds of Rh, Ir, Pd, Pt or Au with oxygen or a halogen, so narrow a gap in r²SCAN+rVV10 was typically 45 to 65% narrower than HSE06's, which may itself be too wide."]}, "run_times": {"this_property": ["HSE06 single point with band energies (10 atoms, 75 k-points, bands at 5 k-points): 24 s on 16 vCPUs (AMD EPYC).", "r²SCAN+rVV10 single point with independent-particle optics (10 atoms, 5×5×5 k-mesh, 144 bands, k·p interpolation between the k-points): 69 s on 4 vCPUs (AMD EPYC).", "r²SCAN+rVV10 single point with independent-particle optics (10 atoms, 5×5×5 k-mesh, 1 k-point for the optics, 37 empty bands): 29 s on 4 vCPUs (AMD EPYC).", "Together these used 13 vCPU-minutes."]}}